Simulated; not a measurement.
{"material": "amorphous As₂₅Sb₅Se₄₁.₃Te₂₈.₇", "family": "chalcogenide glasses", "design": {"Ge": 0, "As": 25, "Sb": 5, "Si": 0, "Ga": 0, "chalcogens": {"Se": 59, "Te": 41}}, "nominal_atomic_percent": {"As": 25, "Sb": 5, "Se": 41.3, "Te": 28.7}, "method": "One small cell of this glass, which a learned potential quenched from the melt. r²SCAN-D3 in the DFT code relaxed the atoms without spin, in a cell whose volume the potential had set, and HSE06 was run on the result. A gap lies between a cell's highest filled and lowest empty levels at Γ. The gap without tail states leaves about four orbitals per hundred atoms out of each band. The formation energy is from the elements' crystals, with no correction. The quench is many orders of magnitude faster than any real melt's, and the glass has no hydrogen or pores, so a deposited film may be denser or lighter. This composition may crystallise or unmix when it is really melted. In tests r²SCAN-D3 lowered the potential's resting cells by 20 to 75 meV/atom, so the potential's structures are approximate. No glass with Sb and without Ge was compared with measurements. In such selenides this potential has given Sb four Se at 2.72 Å, where measured Ge–Ga–Sb–Se glasses have three at 2.58 Å, so this network may be its artefact.", "check_against_measurements": "None of these values has been checked against measurements.", "atoms_in_the_cell": {"As": 20, "Sb": 4, "Se": 33, "Te": 23}, "shows_crystalline_order": false, "formation_energy_ev_per_atom": 0.02, "r2scan_gap_ev": 0.639, "r2scan_gap_without_tail_states_ev": 1.241, "hse06_gap_ev": 0.896, "hse06_gap_without_tail_states_ev": 1.632, "relaxation": {"converged": true, "steps": 29, "energy_change_ev": -3.22, "largest_force_left_ev_per_angstrom": 0.052}, "structure_from_the_learned_potential": {"cubic_cell_side_angstrom": 13.695, "positions_angstrom": {"As": [[1.635, 12.093, 0.373], [3.961, 9.944, 10.321], [6.745, 4.156, 10.736], [3.859, 5.993, 1.199], [9.827, 10.753, 5.82], [5.014, 0.296, 6.547], [6.957, 11.145, 12.871], [5.866, 12.11, 3.403], [13.329, 13.482, 11.462], [13.65, 1.208, 4.608], [9.78, 0.658, 6.282], [9.196, 1.355, 9.626], [8.067, 10.214, 10.82], [12.062, 6.447, 12.694], [7.395, 4.837, 0.15], [6.018, 3.731, 3.563], [11.621, 1.924, 9.299], [9.329, 11.306, 2.195], [1.688, 4.424, 3.527], [2.717, 11.663, 2.632]], "Sb": [[13.009, 11.681, 3.004], [2.633, 7.143, 11.752], [5.345, 0.813, 10.189], [3.865, 5.944, 6.456]], "Se": [[1.23, 9.935, 3.494], [5.7, 4.167, 5.907], [11.629, 5.988, 10.333], [8.114, 13.227, 12.394], [11.21, 9.871, 2.628], [8.776, 12.388, 7.259], [0.216, 4.934, 13.235], [3.618, 12.657, 12.827], [11.76, 2.15, 3.459], [6.37, 2.642, 0.484], [3.243, 3.728, 1.812], [6.406, 10.7, 9.234], [13.345, 2.782, 6.422], [11.789, 12.022, 12.699], [3.29, 1.155, 5.033], [8.988, 3.265, 11.076], [3.944, 7.665, 9.587], [8.104, 10.392, 4.098], [1.573, 10.524, 9.775], [12.001, 1.785, 11.662], [12.72, 12.761, 5.385], [8.416, 9.789, 0.538], [8.575, 2.339, 7.524], [3.657, 9.358, 12.669], [2.763, 6.475, 4.16], [9.972, 6.758, 2.235], [5.404, 3.135, 9.022], [4.395, 5.44, 12.627], [13.294, 8.546, 12.716], [5.345, 8.111, 6.14], [8.388, 3.354, 3.967], [3.696, 13.488, 8.47], [4.675, 10.4, 2.146]], "Te": [[7.761, 7.696, 11.706], [8.312, 0.947, 0.834], [9.903, 4.567, 0.903], [8.067, 0.827, 4.254], [0.889, 0.866, 0.972], [7.673, 7.186, 5.641], [11.784, 0.629, 1.363], [9.162, 8.704, 7.397], [1.382, 3.856, 10.129], [6.334, 6.157, 2.334], [7.542, 6.285, 9.376], [12.713, 8.978, 7.244], [11.741, 9.931, 11.23], [4.303, 0.645, 2.736], [1.951, 2.844, 7.566], [12.985, 7.434, 4.913], [1.609, 10.004, 7.302], [4.872, 11.501, 5.763], [3.246, 1.371, 12.02], [13.676, 5.779, 1.991], [12.587, 13.213, 8.933], [10.66, 5.977, 4.599], [0.164, 6.205, 9.166]]}}, "structure_relaxed_by_dft": {"cubic_cell_side_angstrom": 13.695, "positions_angstrom": {"As": [[1.548, 11.804, 0.566], [4.0, 9.637, 11.165], [7.008, 4.305, 10.873], [3.657, 5.713, 1.227], [10.429, 10.553, 5.864], [5.053, 0.603, 6.256], [6.871, 10.964, 12.956], [5.791, 12.018, 3.291], [13.491, 0.018, 11.336], [13.477, 1.335, 4.225], [9.909, 0.505, 6.482], [9.516, 1.13, 9.875], [7.799, 10.28, 10.679], [11.887, 7.203, 12.6], [7.163, 4.858, 0.175], [5.955, 3.432, 3.815], [11.714, 2.191, 9.234], [9.453, 11.154, 2.009], [1.298, 5.365, 3.78], [2.58, 11.455, 2.879]], "Sb": [[13.032, 11.526, 2.756], [2.313, 6.576, 11.702], [5.632, 0.484, 10.103], [4.177, 6.199, 6.549]], "Se": [[1.06, 9.751, 3.8], [5.701, 4.144, 6.127], [11.573, 5.961, 10.516], [8.228, 12.94, 12.717], [11.256, 9.661, 2.461], [9.432, 12.04, 7.459], [13.348, 5.584, 0.053], [3.767, 12.187, 13.227], [11.755, 2.313, 2.873], [6.197, 2.618, 0.141], [2.587, 3.856, 2.285], [5.713, 10.795, 9.64], [12.896, 2.792, 6.065], [11.556, 12.443, 12.11], [3.1, 0.994, 4.854], [9.13, 3.169, 11.131], [3.815, 7.642, 9.856], [8.534, 11.017, 4.283], [2.128, 11.043, 10.299], [12.453, 2.202, 11.537], [12.557, 12.864, 4.972], [8.097, 9.537, 0.847], [8.292, 1.678, 7.845], [2.841, 8.354, 13.454], [3.113, 6.875, 4.277], [9.933, 6.496, 2.185], [5.411, 3.076, 9.617], [3.923, 4.704, 12.8], [13.508, 8.909, 11.981], [5.709, 8.269, 5.918], [8.317, 2.956, 3.847], [3.767, 0.361, 8.285], [4.508, 10.196, 2.315]], "Te": [[7.849, 7.764, 11.466], [7.921, 0.885, 0.984], [9.791, 4.589, 0.513], [8.406, 0.318, 4.267], [0.949, 0.639, 1.028], [7.992, 7.265, 5.32], [11.774, 0.431, 1.063], [9.516, 8.441, 7.274], [1.342, 3.8, 9.333], [6.267, 5.755, 2.532], [7.489, 6.262, 9.151], [12.964, 9.222, 7.71], [12.028, 10.369, 10.497], [4.273, 0.51, 2.645], [1.646, 3.479, 6.667], [12.772, 7.348, 4.914], [1.72, 10.542, 7.867], [5.113, 11.699, 5.778], [3.531, 0.761, 12.007], [0.309, 7.213, 2.008], [13.172, 0.064, 8.714], [10.882, 5.424, 4.349], [13.532, 6.253, 8.965]]}}, "run_times": ["a learned potential's quench at 0.5 K/ps in LAMMPS, 4 melts to a run, 4 runs (400 to 401 atoms): 5,746 to 7,289 s each on 4 vCPUs (AMD EPYC).", "a learned potential's quench of 6 small cells in LAMMPS (80 atoms): 158 s on 4 vCPUs (AMD EPYC).", "r²SCAN-D3 relaxation, 6 runs (80 atoms): 323 to 814 s each on 16 vCPUs (AMD EPYC, Intel Xeon).", "r²SCAN-D3 single point, 6 runs (80 atoms): 10 to 43 s each on 16 vCPUs (AMD EPYC, Intel Xeon).", "HSE06 single point, 6 runs (80 atoms): 30 to 77 s each on 16 vCPUs (AMD EPYC, Intel Xeon)."]}